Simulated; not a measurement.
{"formula": "C12H42Cl14N6Pb", "space_group": "P-1", "property": "orbital make-up of the electronic states", "method": {"name": "r²SCAN+rVV10, with Löwdin's projections of the states", "program": "our DFT code", "known_error": "In our tests on 61 crystals, our DFT code and VASP agreed within 0.05 eV on a centre and 1 point on a share nine times in ten, but another choice of orbitals often changes a share by 10 to 60% of itself, and typically moves a centre by 0.1 eV, or by 0.3 for an early metal's d and 0.7 for a metal's p."}, "notes": ["Our DFT code projects the states on free atoms' orbitals, made orthogonal by Löwdin's method, and our own script averages over energy, so counts and shares are approximate.", "A shell's centre is the mean energy of the middle 80% of its filled states, over all its element's atoms, and its marks are the means around their 10% and 90% points. Its count includes its share of the bonds, so a formally empty shell has one too.", "Energies are from the valence-band top, and states are counted down to −12 eV, or −17 for Pb 6s. A shell may have gaps between its marks, so its centre is a mean and needn't be a level. Weight in a distant band can pull a mark far out, and the centre too.", "The shares of the highest filled and the lowest empty state are means over any states that are degenerate with them. Those within 0.3 eV can differ, since a flatter band nearby can outweigh that state.", "The rest of the states lies in shells that aren't named, such as most elements' outer s, or in no orbital, as between the atoms.", "These states are calculated without spin–orbit coupling, which would split Pb 6p.", "The remaining notes are on the crystal's structure and ground state.", "Without spin–orbit coupling, the gap in r²SCAN+rVV10 of a halide of Tl or Pb is typically about 10% too narrow.", "With spin–orbit coupling a gap in r²SCAN+rVV10 is usually too narrow, so it needn't be nearer the real one than the gap without."], "caution": "Some of these results are doubtful; see the notes after them.", "structure": {"cell": {"a": 7.941, "b": 10.044, "c": 11.015, "alpha": 83.6, "beta": 80.97, "gamma": 74.52}, "sites": [["N", "2i", 0.0867, 0.762, 0.2917], ["N", "2i", 0.1732, 0.5975, 0.9028], ["N", "2i", 0.3313, 0.1471, 0.1725], ["H", "2i", -0.0065, 0.7318, 0.2533], ["H", "2i", 0.0147, 0.6465, 0.594], ["H", "2i", 0.0389, 0.8668, 0.3035], ["H", "2i", 0.0508, 0.1796, 0.4693], ["H", "2i", 0.0772, 0.557, 0.8769], ["H", "2i", 0.1377, 0.6137, 0.9951], ["H", "2i", 0.165, 0.5695, 0.3875], ["H", "2i", 0.1637, 0.6921, 0.8536], ["H", "2i", 0.1934, 0.7543, 0.2231], ["H", "2i", 0.2475, 0.7018, 0.4322], ["H", "2i", 0.2269, 0.1057, 0.2095], ["H", "2i", 0.2775, 0.2539, 0.1591], ["H", "2i", 0.2966, 0.4036, 0.7358], ["H", "2i", 0.3631, 0.0458, 0.6487], ["H", "2i", 0.3565, 0.4146, 0.9492], ["H", "2i", 0.38, 0.1099, 0.0877], ["H", "2i", 0.4229, 0.1907, 0.3281], ["H", "2i", 0.4141, 0.8536, 0.8004], ["H", "2i", 0.4467, 0.5589, 0.8996], ["H", "2i", 0.4538, 0.1007, 0.7668], ["H", "2i", 0.4759, 0.6191, 0.2543], ["Pb", "1a", 0, 0, 0], ["C", "2i", 0.0165, 0.2882, 0.4894], ["C", "2i", 0.1321, 0.6779, 0.4072], ["C", "2i", 0.3529, 0.5036, 0.8825], ["C", "2i", 0.3946, 0.4533, 0.7554], ["C", "2i", 0.4705, 0.1206, 0.2544], ["C", "2i", 0.4783, 0.0278, 0.696], ["Cl", "2i", 0.0602, 0.909, 0.7501], ["Cl", "2i", 0.1587, 0.2227, 0.9167], ["Cl", "2i", 0.1625, 0.4623, 0.1832], ["Cl", "2i", 0.2135, 0.3208, 0.5285], ["Cl", "2i", 0.3411, 0.8279, 0.0535], ["Cl", "2i", 0.3485, 0.9323, 0.4189], ["Cl", "2i", 0.4005, 0.5944, 0.6403]], "relaxed_in": "r²SCAN+rVV10", "starting_structure": "a measured one from the Crystallography Open Database"}, "values": {"filled_shells": {"N 2p": {"electrons_per_atom": 3.9, "centre_eV": -7.95, "lower_mark_eV": -9.5, "upper_mark_eV": -4.8}, "H 1s": {"electrons_per_atom": 0.6, "centre_eV": -6.44, "lower_mark_eV": -10.0, "upper_mark_eV": -3.3}, "Pb 6s": {"electrons_per_atom": 2.0, "centre_eV": -5.79, "lower_mark_eV": -7.6, "upper_mark_eV": -0.1}, "Pb 6p": {"electrons_per_atom": 1.0, "centre_eV": -2.4, "lower_mark_eV": -2.6, "upper_mark_eV": -2.0}, "C 2p": {"electrons_per_atom": 2.9, "centre_eV": -5.71, "lower_mark_eV": -8.9, "upper_mark_eV": -3.4}, "Cl 3p": {"electrons_per_atom": 5.4, "centre_eV": -1.87, "lower_mark_eV": -4.6, "upper_mark_eV": -1.0}}, "shares_within_0.3_eV_of_the_valence_band_top_percent": {"Cl 3p": 78, "Pb 6s": 20, "C 2p": 1, "the rest": 1}, "shares_within_0.3_eV_of_the_conduction_band_bottom_percent": {"Pb 6p": 29, "Cl 3p": 20, "C 2p": 19, "H 1s": 6, "N 2p": 1, "the rest": 26}, "shares_of_the_highest_filled_state_percent": {"Cl 3p": 79, "Pb 6s": 20, "C 2p": 1, "the rest": 1}, "shares_of_the_lowest_empty_state_percent": {"Pb 6p": 27, "C 2p": 21, "Cl 3p": 19, "H 1s": 6, "N 2p": 1, "the rest": 27}}, "ground_state": {"method": "r²SCAN+rVV10", "program": "our DFT code", "energy_above_hull_meV_per_atom": 84, "magnetic_order": "none"}, "notes_on_the_results": {"notes": ["What a shell has below the lowest energy that is counted, as in the 2s bands of N, O and F, is left out, so its count can be short. That limit may run through a band here, so the marks and centres of H 1s may depend on it.", "The remaining notes are on the crystal's structure and ground state.", "Its volume ends 6% smaller than in the measured structure from which it began. The calculation leaves out thermal and zero-point expansion."]}, "run_times": {"this_property": ["Our DFT code, r²SCAN+rVV10 single point with density of states (75 atoms, 36 k-points, 240-point k-mesh for the density of states): 5.9 min on 16 vCPUs (Intel Xeon)."]}}